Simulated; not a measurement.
{"material": "amorphous Si₀.₈Sr₀.₂O₁.₈ on 3C-SiC", "family": "amorphous insulators on silicon, germanium and other cubic channels", "design": {"channel": "3C-SiC", "host": "Si", "guest": "Sr", "share": 0.2, "nitrogen": 0}, "what": "one periodic stack of amorphous Si₀.₈Sr₀.₂O₁.₈ and 3C-SiC(001), with two interfaces", "formula": "Sr6C60O74Si94", "method": "A stack is periodic, with two abrupt interfaces on 3C-SiC(001), and has no native oxide, interlayer, hydrogen or fixed charge. Both of the channel's faces end in Si. The insulator has just enough extra anions to take the electrons of the faces' cut bonds. The insulator was melted and quenched between the faces by the learned potential PET-MAD, with every mass set to 25 u, under restraints that keep the channel whole, its back bonds free of anions, the anions apart and the film unpolarised. Then r²SCAN relaxed it for up to about eight steps at one k-point, with the channel's inner planes held, and lined up the two sides by the potentials at their atoms. The insulator's edges are medians over 6 cells of the glass alone, which PET-MAD quenched and r²SCAN relaxed. They are from PBE0 with 1/ε∞ of exact exchange, in one snapshot of PET-MAD's zero-point and 300 K vibrations. The channel's edges are HSE06's at r²SCAN's lattice, with the valence edge raised as spin–orbit coupling raises r²SCAN's. The code is our DFT code, but for the channel's lattice and spin–orbit shift and the glass's ε∞, which are VASP's.", "check_against_measurements": {"summary": "This method failed its check, against internal photoemission from one group on 12 channels and photoemission from seven groups on silicon. Between channels, a change in the insulator's conduction edge over the channel's valence edge was 0.68 eV off (root mean square), where 0.5 was allowed and predicting no change gives 0.70. A change of insulator was 0.69 eV off for electrons, against 0.64, and 0.87 for holes, against 0.92. Without silica, both were about twice as far off as predicting no change. Against internal photoemission, the conduction edges of insulators other than silica lay 0.5 eV too low on silicon, on average, and 0.5 eV too high on germanium. Barriers for holes were 0.7 eV too high on average, and Al₂O₃'s and HfO₂'s on silicon 0.9 to 2.3 eV too high. Nine of the alloy channels weren't compared, SiGe among them. The channel's gap, which the barrier for electrons subtracts, is unchecked, as are the density, the permittivity and the bonds.", "properties": {}}, "caveats": ["The potential feels no long-range field, and it sets where the ions near the interface end up, and so the interface's dipole. Melting eight pairs again in r²SCAN moved their mean barriers by up to 0.7 eV, and the standard errors leave that out.", "A stack has a gap if r²SCAN gives it over 0.3 eV at its one k-point. The others are averaged in, and the mean is unsound if they are the majority.", "By our own rule, a cell is partly crystallised if its cations' strongest Bragg peak is over half a perfect crystal's. Glassy ones have 0.15 to 0.4 of it, and some lie between.", "The hybrid's gaps of these glasses can miss those of real films by about 2 eV either way. Silica's is 9.9 eV against a measured 8.9 (Afanas'ev and Stesmans, 2000)."], "against_photoemission": "This very pair wasn't compared. In the check's SiO₂ on 3C-SiC, the insulator's conduction edge over the channel's valence edge is within 0.1 eV of one group's measured value, and the barrier for holes is 1.09 eV above what follows from that group's gap of the insulator. This design may miss by another amount.", "this_stack": {"electron_barrier_ev": 3.117, "hole_barrier_ev": 2.857, "r2scan_gap_at_one_k_point_ev": 2.436}, "mean_of_all_stacks": {"electron_barrier_ev": 3.505, "hole_barrier_ev": 2.468, "percent_with_a_gap": 100.0}, "partly_crystallised": false, "strongest_bragg_peak_of_the_cations": 0.213, "mean_atom_of_the_channel_faces": {"bonds_to_insulator_anions": 2.05, "bonds_to_insulator_cations": 0.0, "bonds_along_the_face": 0.0, "share_with_under_four_bonds": 0.0}, "largest_force_left_ev_angstrom": 0.101, "quench_ps": 13.8, "structure_from_learned_potential": {"lattice_angstrom": [[8.708, 4.354, 0.0], [-4.354, 8.708, 0.0], [0.0, 0.0, 30.214]], "sites_fractional": [["Si", 0.9991, 0.9852, 0.4361], ["Si", 0.2846, 0.0944, 0.4248], ["Si", 0.2087, 0.4067, 0.4271], ["Si", 0.4897, 0.4959, 0.4298], ["Si", 0.4148, 0.8059, 0.4293], ["Si", 0.6971, 0.9042, 0.4304], ["Si", 0.5659, 0.1929, 0.4358], ["Si", 0.9258, 0.3029, 0.44], ["Si", 0.7667, 0.604, 0.4376], ["Si", 0.131, 0.713, 0.4442], ["C", 0.2487, 0.2513, 0.3925], ["C", 0.3497, 0.9482, 0.3933], ["C", 0.4508, 0.6498, 0.3951], ["C", 0.5446, 0.3446, 0.3971], ["C", 0.6424, 0.0557, 0.3979], ["C", 0.7463, 0.7501, 0.3967], ["C", 0.8517, 0.4535, 0.4041], ["C", 0.9492, 0.1491, 0.4004], ["C", 0.0535, 0.8447, 0.398], ["C", 0.1541, 0.5594, 0.3972], ["Si", 0.0944, 0.1994, 0.3601], ["Si", 0.1966, 0.8964, 0.3597], ["Si", 0.2993, 0.6026, 0.3597], ["Si", 0.3995, 0.299, 0.3585], ["Si", 0.4996, 0.0014, 0.3591], ["Si", 0.6005, 0.6994, 0.3594], ["Si", 0.7016, 0.3975, 0.3629], ["Si", 0.7992, 0.1032, 0.3625], ["Si", 0.9023, 0.7972, 0.3617], ["Si", 0.0003, 0.5052, 0.363], ["C", 0.15, 0.05, 0.3242], ["C", 0.45, 0.15, 0.3242], ["C", 0.35, 0.45, 0.3242], ["C", 0.65, 0.55, 0.3242], ["C", 0.55, 0.85, 0.3242], ["C", 0.85, 0.95, 0.3242], ["C", 0.75, 0.25, 0.3242], ["C", 0.05, 0.35, 0.3242], ["C", 0.95, 0.65, 0.3242], ["C", 0.25, 0.75, 0.3242], ["Si", 0.0, 0.0, 0.2882], ["Si", 0.3, 0.1, 0.2882], ["Si", 0.2, 0.4, 0.2882], ["Si", 0.5, 0.5, 0.2882], ["Si", 0.4, 0.8, 0.2882], ["Si", 0.7, 0.9, 0.2882], ["Si", 0.6, 0.2, 0.2882], ["Si", 0.9, 0.3, 0.2882], ["Si", 0.8, 0.6, 0.2882], ["Si", 0.1, 0.7, 0.2882], ["C", 0.25, 0.25, 0.2522], ["C", 0.35, 0.95, 0.2522], ["C", 0.45, 0.65, 0.2522], ["C", 0.55, 0.35, 0.2522], ["C", 0.65, 0.05, 0.2522], ["C", 0.75, 0.75, 0.2522], ["C", 0.85, 0.45, 0.2522], ["C", 0.95, 0.15, 0.2522], ["C", 0.05, 0.85, 0.2522], ["C", 0.15, 0.55, 0.2522], ["Si", 0.1, 0.2, 0.2162], ["Si", 0.2, 0.9, 0.2162], ["Si", 0.3, 0.6, 0.2162], ["Si", 0.4, 0.3, 0.2162], ["Si", 0.5, 1.0, 0.2162], ["Si", 0.6, 0.7, 0.2162], ["Si", 0.7, 0.4, 0.2162], ["Si", 0.8, 0.1, 0.2162], ["Si", 0.9, 0.8, 0.2162], ["Si", 1.0, 0.5, 0.2162], ["C", 0.15, 0.05, 0.1801], ["C", 0.45, 0.15, 0.1801], ["C", 0.35, 0.45, 0.1801], ["C", 0.65, 0.55, 0.1801], ["C", 0.55, 0.85, 0.1801], ["C", 0.85, 0.95, 0.1801], ["C", 0.75, 0.25, 0.1801], ["C", 0.05, 0.35, 0.1801], ["C", 0.95, 0.65, 0.1801], ["C", 0.25, 0.75, 0.1801], ["Si", 0.0, 0.0, 0.1441], ["Si", 0.3, 0.1, 0.1441], ["Si", 0.2, 0.4, 0.1441], ["Si", 0.5, 0.5, 0.1441], ["Si", 0.4, 0.8, 0.1441], ["Si", 0.7, 0.9, 0.1441], ["Si", 0.6, 0.2, 0.1441], ["Si", 0.9, 0.3, 0.1441], ["Si", 0.8, 0.6, 0.1441], ["Si", 0.1, 0.7, 0.1441], ["C", 0.25, 0.25, 0.1081], ["C", 0.35, 0.95, 0.1081], ["C", 0.45, 0.65, 0.1081], ["C", 0.55, 0.35, 0.1081], ["C", 0.65, 0.05, 0.1081], ["C", 0.75, 0.75, 0.1081], ["C", 0.85, 0.45, 0.1081], ["C", 0.95, 0.15, 0.1081], ["C", 0.05, 0.85, 0.1081], ["C", 0.15, 0.55, 0.1081], ["Si", 0.1018, 0.2002, 0.0736], ["Si", 0.1996, 0.8983, 0.0739], ["Si", 0.296, 0.5979, 0.071], ["Si", 0.398, 0.301, 0.0728], ["Si", 0.5004, 1.0, 0.0737], ["Si", 0.603, 0.7022, 0.0711], ["Si", 0.701, 0.4047, 0.0729], ["Si", 0.7966, 0.1001, 0.073], ["Si", 0.8958, 0.7992, 0.0703], ["Si", 0.0043, 0.501, 0.0703], ["C", 0.1485, 0.0486, 0.0395], ["C", 0.4503, 0.15, 0.0385], ["C", 0.346, 0.4457, 0.0337], ["C", 0.6556, 0.553, 0.0336], ["C", 0.5481, 0.8542, 0.0366], ["C", 0.8379, 0.951, 0.0342], ["C", 0.7498, 0.2538, 0.0393], ["C", 0.0577, 0.3461, 0.0353], ["C", 0.9526, 0.6508, 0.0314], ["C", 0.2463, 0.7515, 0.0366], ["Si", 0.9931, 0.0125, 0.0052], ["Si", 0.304, 0.0834, 0.0058], ["Si", 0.2085, 0.366, 0.9953], ["Si", 0.4992, 0.5036, 0.0015], ["Si", 0.3999, 0.7951, 0.0026], ["Si", 0.6743, 0.9306, 0.9962], ["Si", 0.596, 0.2181, 0.005], ["Si", 0.9032, 0.29, 0.0047], ["Si", 0.8127, 0.5756, 0.9943], ["Si", 0.0955, 0.7355, 0.9979], ["O", 0.8056, 0.6515, 0.9472], ["O", 0.5536, 0.7263, 0.6672], ["Si", 0.7272, 0.0349, 0.7681], ["O", 0.8656, 0.1735, 0.5604], ["O", 0.93, 0.0204, 0.6264], ["O", 0.7754, 0.9036, 0.7996], ["O", 0.468, 0.0483, 0.904], ["O", 0.6174, 0.1488, 0.7915], ["Sr", 0.5797, 0.2633, 0.8729], ["O", 0.117, 0.588, 0.4829], ["O", 0.6024, 0.3982, 0.6314], ["O", 0.998, 0.5517, 0.8937], ["O", 0.9828, 0.1957, 0.6905], ["Sr", 0.2416, 0.2306, 0.5169], ["O", 0.9317, 0.3953, 0.7464], ["O", 0.617, 0.635, 0.5862], ["O", 0.5545, 0.8557, 0.457], ["O", 0.8086, 0.7209, 0.8635], ["O", 0.4869, 0.7801, 0.8831], ["O", 0.1774, 0.4306, 0.9472], ["O", 0.3032, 0.6151, 0.648], ["O", 0.7935, 0.7752, 0.6322], ["O", 0.8581, 0.4221, 0.9764], ["Sr", 0.2077, 0.0211, 0.891], ["Si", 0.5281, 0.0657, 0.5918], ["O", 0.0859, 0.3407, 0.457], ["O", 0.5812, 0.2803, 0.7112], ["O", 0.3826, 0.5532, 0.7304], ["O", 0.3499, 0.4404, 0.4575], ["O", 0.1733, 0.1037, 0.6417], ["Si", 0.2071, 0.698, 0.6142], ["O", 0.8614, 0.133, 0.7652], ["O", 0.1026, 0.0401, 0.5621], ["Si", 0.3883, 0.5044, 0.7821], ["O", 0.4256, 0.6367, 0.8114], ["O", 0.6623, 0.9692, 0.726], ["O", 0.0519, 0.6696, 0.6316], ["O", 0.8359, 0.9591, 0.4571], ["Si", 0.2238, 0.0125, 0.5995], ["O", 0.2761, 0.5945, 0.8819], ["O", 0.973, 0.6571, 0.5488], ["O", 0.513, 0.1456, 0.6391], ["O", 0.3605, 0.3603, 0.6683], ["Sr", 0.0831, 0.8781, 0.782], ["Si", 0.5144, 0.295, 0.6617], ["O", 0.1176, 0.4126, 0.5533], ["Si", 0.5233, 0.2495, 0.7604], ["O", 0.8206, 0.6819, 0.4821], ["O", 0.623, 0.5414, 0.4587], ["O", 0.6314, 0.2308, 0.4823], ["O", 0.276, 0.1988, 0.8435], ["O", 0.2579, 0.2131, 0.9753], ["Si", 0.6842, 0.4849, 0.5937], ["O", 0.7063, 0.968, 0.8785], ["O", 0.8687, 0.899, 0.5455], ["O", 0.0417, 0.8831, 0.9759], ["O", 0.1506, 0.0569, 0.457], ["Si", 0.9706, 0.2346, 0.7434], ["O", 0.5472, 0.356, 0.9756], ["O", 0.837, 0.5104, 0.6179], ["O", 0.8653, 0.2786, 0.4889], ["O", 0.2856, 0.7666, 0.4599], ["O", 0.8867, 0.6085, 0.6962], ["Si", 0.2959, 0.5037, 0.6868], ["O", 0.051, 0.9313, 0.7044], ["Si", 0.3577, 0.7187, 0.8545], ["O", 0.2403, 0.8594, 0.6166], ["O", 0.0467, 0.645, 0.7658], ["Si", 0.9325, 0.0271, 0.5725], ["Si", 0.8275, 0.8837, 0.8523], ["O", 0.6277, 0.8538, 0.9511], ["Si", 0.736, 0.2433, 0.5263], ["O", 0.1559, 0.6813, 0.9521], ["Si", 0.9201, 0.7721, 0.5137], ["Si", 0.8295, 0.5858, 0.8952], ["Si", 0.1109, 0.5681, 0.5361], ["Si", 0.033, 0.0453, 0.6693], ["O", 0.6507, 0.0887, 0.9769], ["O", 0.344, 0.9405, 0.9782], ["O", 0.5751, 0.9085, 0.5992], ["Sr", 0.0119, 0.3299, 0.6188], ["O", 0.3663, 0.1978, 0.7595], ["O", 0.9785, 0.9422, 0.8569], ["O", 0.4122, 0.1415, 0.4569], ["O", 0.5192, 0.3963, 0.7885], ["O", 0.042, 0.8318, 0.4814], ["Si", 0.8929, 0.6502, 0.6436], ["Si", 0.1483, 0.5626, 0.9146], ["O", 0.1334, 0.4763, 0.6979], ["O", 0.3617, 0.0687, 0.5751], ["Si", 0.6246, 0.7647, 0.6225], ["O", 0.7112, 0.395, 0.5503], ["O", 0.4456, 0.6485, 0.9777], ["Sr", 0.6534, 0.7322, 0.7348], ["O", 0.7327, 0.4595, 0.8853], ["O", 0.251, 0.4201, 0.7936], ["O", 0.2581, 0.8382, 0.8396], ["Si", 0.2479, 0.2504, 0.7952], ["O", 0.9513, 0.1514, 0.977], ["Si", 0.5646, 0.9167, 0.9032], ["O", 0.1075, 0.1978, 0.7714], ["O", 0.2312, 0.6496, 0.5639], ["O", 0.616, 0.1475, 0.5566], ["Si", 0.0058, 0.539, 0.7298]]}, "structure_after_r2scan": {"lattice_angstrom": [[8.708, 4.354, 0.0], [-4.354, 8.708, 0.0], [0.0, 0.0, 30.214]], "sites_fractional": [["Si", 0.9994, 0.991, 0.4324], ["Si", 0.2875, 0.0936, 0.4241], ["Si", 0.21, 0.4068, 0.4273], ["Si", 0.4919, 0.4956, 0.429], ["Si", 0.4169, 0.8049, 0.4288], ["Si", 0.7006, 0.9036, 0.4299], ["Si", 0.5694, 0.1948, 0.4361], ["Si", 0.928, 0.2993, 0.438], ["Si", 0.7701, 0.6029, 0.4372], ["Si", 0.1347, 0.7093, 0.4454], ["C", 0.25, 0.2509, 0.3924], ["C", 0.3513, 0.9471, 0.393], ["C", 0.452, 0.6495, 0.3946], ["C", 0.5462, 0.3442, 0.3966], ["C", 0.6451, 0.0563, 0.3979], ["C", 0.7487, 0.749, 0.3965], ["C", 0.8528, 0.4519, 0.404], ["C", 0.9507, 0.1501, 0.3982], ["C", 0.0548, 0.8441, 0.3979], ["C", 0.1546, 0.559, 0.3973], ["Si", 0.0969, 0.2002, 0.3595], ["Si", 0.1975, 0.896, 0.3598], ["Si", 0.2995, 0.6027, 0.3599], ["Si", 0.4005, 0.2989, 0.3586], ["Si", 0.5009, 0.0019, 0.3593], ["Si", 0.6016, 0.6994, 0.3595], ["Si", 0.7021, 0.3976, 0.3629], ["Si", 0.7995, 0.1032, 0.3619], ["Si", 0.9036, 0.7972, 0.3618], ["Si", 0.0014, 0.5046, 0.3631], ["C", 0.15, 0.05, 0.3242], ["C", 0.45, 0.15, 0.3242], ["C", 0.35, 0.45, 0.3242], ["C", 0.65, 0.55, 0.3242], ["C", 0.55, 0.85, 0.3242], ["C", 0.85, 0.95, 0.3242], ["C", 0.75, 0.25, 0.3242], ["C", 0.05, 0.35, 0.3242], ["C", 0.95, 0.65, 0.3242], ["C", 0.25, 0.75, 0.3242], ["Si", 0.0, 0.0, 0.2882], ["Si", 0.3, 0.1, 0.2882], ["Si", 0.2, 0.4, 0.2882], ["Si", 0.5, 0.5, 0.2882], ["Si", 0.4, 0.8, 0.2882], ["Si", 0.7, 0.9, 0.2882], ["Si", 0.6, 0.2, 0.2882], ["Si", 0.9, 0.3, 0.2882], ["Si", 0.8, 0.6, 0.2882], ["Si", 0.1, 0.7, 0.2882], ["C", 0.25, 0.25, 0.2522], ["C", 0.35, 0.95, 0.2522], ["C", 0.45, 0.65, 0.2522], ["C", 0.55, 0.35, 0.2522], ["C", 0.65, 0.05, 0.2522], ["C", 0.75, 0.75, 0.2522], ["C", 0.85, 0.45, 0.2522], ["C", 0.95, 0.15, 0.2522], ["C", 0.05, 0.85, 0.2522], ["C", 0.15, 0.55, 0.2522], ["Si", 0.1, 0.2, 0.2162], ["Si", 0.2, 0.9, 0.2162], ["Si", 0.3, 0.6, 0.2162], ["Si", 0.4, 0.3, 0.2162], ["Si", 0.5, 1.0, 0.2162], ["Si", 0.6, 0.7, 0.2162], ["Si", 0.7, 0.4, 0.2162], ["Si", 0.8, 0.1, 0.2162], ["Si", 0.9, 0.8, 0.2162], ["Si", 1.0, 0.5, 0.2162], ["C", 0.15, 0.05, 0.1801], ["C", 0.45, 0.15, 0.1801], ["C", 0.35, 0.45, 0.1801], ["C", 0.65, 0.55, 0.1801], ["C", 0.55, 0.85, 0.1801], ["C", 0.85, 0.95, 0.1801], ["C", 0.75, 0.25, 0.1801], ["C", 0.05, 0.35, 0.1801], ["C", 0.95, 0.65, 0.1801], ["C", 0.25, 0.75, 0.1801], ["Si", 0.0, 0.0, 0.1441], ["Si", 0.3, 0.1, 0.1441], ["Si", 0.2, 0.4, 0.1441], ["Si", 0.5, 0.5, 0.1441], ["Si", 0.4, 0.8, 0.1441], ["Si", 0.7, 0.9, 0.1441], ["Si", 0.6, 0.2, 0.1441], ["Si", 0.9, 0.3, 0.1441], ["Si", 0.8, 0.6, 0.1441], ["Si", 0.1, 0.7, 0.1441], ["C", 0.25, 0.25, 0.1081], ["C", 0.35, 0.95, 0.1081], ["C", 0.45, 0.65, 0.1081], ["C", 0.55, 0.35, 0.1081], ["C", 0.65, 0.05, 0.1081], ["C", 0.75, 0.75, 0.1081], ["C", 0.85, 0.45, 0.1081], ["C", 0.95, 0.15, 0.1081], ["C", 0.05, 0.85, 0.1081], ["C", 0.15, 0.55, 0.1081], ["Si", 0.1022, 0.1995, 0.0733], ["Si", 0.1992, 0.898, 0.0734], ["Si", 0.2963, 0.5978, 0.0708], ["Si", 0.3982, 0.3005, 0.0727], ["Si", 0.5006, 0.9999, 0.0735], ["Si", 0.6032, 0.7019, 0.0707], ["Si", 0.7015, 0.4044, 0.0724], ["Si", 0.7965, 0.1, 0.0728], ["Si", 0.8963, 0.7989, 0.0699], ["Si", 0.0042, 0.5005, 0.0699], ["C", 0.1485, 0.0479, 0.039], ["C", 0.4504, 0.1496, 0.0383], ["C", 0.3468, 0.4452, 0.0337], ["C", 0.6564, 0.5529, 0.0327], ["C", 0.548, 0.8543, 0.0362], ["C", 0.8384, 0.9512, 0.0341], ["C", 0.7499, 0.2529, 0.0388], ["C", 0.0582, 0.3451, 0.035], ["C", 0.9526, 0.6503, 0.0306], ["C", 0.2458, 0.7508, 0.0359], ["Si", 0.9932, 0.0114, 0.0045], ["Si", 0.3043, 0.083, 0.0054], ["Si", 0.2108, 0.3647, 0.9956], ["Si", 0.4994, 0.5031, 0.0011], ["Si", 0.3996, 0.795, 0.0023], ["Si", 0.6762, 0.9298, 0.9965], ["Si", 0.596, 0.2168, 0.0046], ["Si", 0.9038, 0.2886, 0.0042], ["Si", 0.8141, 0.5745, 0.9931], ["Si", 0.0957, 0.7339, 0.9968], ["O", 0.8125, 0.6436, 0.9444], ["O", 0.5668, 0.7156, 0.6663], ["Si", 0.75, 0.0239, 0.7678], ["O", 0.8866, 0.1598, 0.5587], ["O", 0.9496, 0.0145, 0.6267], ["O", 0.7933, 0.8902, 0.7985], ["O", 0.4828, 0.0298, 0.9008], ["O", 0.644, 0.1405, 0.7911], ["Sr", 0.5915, 0.2459, 0.8733], ["O", 0.13, 0.5761, 0.4828], ["O", 0.626, 0.3889, 0.6317], ["O", 0.0084, 0.5387, 0.8916], ["O", 0.0119, 0.1811, 0.6917], ["Sr", 0.2451, 0.2174, 0.5164], ["O", 0.9662, 0.3786, 0.7487], ["O", 0.6453, 0.6247, 0.586], ["O", 0.5575, 0.8548, 0.4558], ["O", 0.8226, 0.7038, 0.8601], ["O", 0.5076, 0.7615, 0.8821], ["O", 0.1867, 0.431, 0.9474], ["O", 0.3249, 0.592, 0.6444], ["O", 0.8129, 0.7612, 0.6366], ["O", 0.8594, 0.42, 0.9758], ["Sr", 0.2267, 0.0112, 0.8905], ["Si", 0.5508, 0.0508, 0.5907], ["O", 0.0859, 0.3374, 0.456], ["O", 0.6097, 0.2676, 0.7104], ["O", 0.4034, 0.5401, 0.7283], ["O", 0.3538, 0.439, 0.4564], ["O", 0.1961, 0.0852, 0.6416], ["Si", 0.2283, 0.6841, 0.6135], ["O", 0.8873, 0.1176, 0.7652], ["O", 0.1228, 0.0216, 0.5624], ["Si", 0.4073, 0.4916, 0.7803], ["O", 0.4371, 0.6229, 0.8106], ["O", 0.6847, 0.9619, 0.7251], ["O", 0.073, 0.6669, 0.6319], ["O", 0.8427, 0.9572, 0.4555], ["Si", 0.2471, 0.996, 0.5992], ["O", 0.2855, 0.5889, 0.8818], ["O", 0.9798, 0.6367, 0.5486], ["O", 0.544, 0.1341, 0.6373], ["O", 0.3858, 0.3419, 0.6676], ["Sr", 0.1054, 0.863, 0.7817], ["Si", 0.541, 0.2813, 0.6613], ["O", 0.1293, 0.3993, 0.5533], ["Si", 0.5502, 0.2391, 0.7595], ["O", 0.8252, 0.6755, 0.4825], ["O", 0.625, 0.5419, 0.4574], ["O", 0.633, 0.2379, 0.4827], ["O", 0.3114, 0.1876, 0.8428], ["O", 0.2593, 0.2122, 0.9747], ["Si", 0.71, 0.4743, 0.5944], ["O", 0.7237, 0.9507, 0.8776], ["O", 0.8838, 0.8847, 0.5473], ["O", 0.0412, 0.8818, 0.9753], ["O", 0.1503, 0.0544, 0.4554], ["Si", 0.0004, 0.2171, 0.7449], ["O", 0.5471, 0.3552, 0.9753], ["O", 0.8615, 0.4994, 0.6193], ["O", 0.871, 0.256, 0.486], ["O", 0.2896, 0.7653, 0.4597], ["O", 0.9147, 0.5906, 0.698], ["Si", 0.3193, 0.4859, 0.6849], ["O", 0.0707, 0.9124, 0.7034], ["Si", 0.374, 0.7067, 0.8542], ["O", 0.2723, 0.8431, 0.6156], ["O", 0.0889, 0.6285, 0.7643], ["Si", 0.9515, 0.0141, 0.5726], ["Si", 0.8445, 0.8672, 0.8513], ["O", 0.6408, 0.8479, 0.9513], ["Si", 0.749, 0.2314, 0.5252], ["O", 0.1532, 0.6822, 0.9499], ["Si", 0.9291, 0.7568, 0.5151], ["Si", 0.8398, 0.5723, 0.8939], ["Si", 0.1216, 0.5547, 0.5357], ["Si", 0.0557, 0.0305, 0.6696], ["O", 0.6476, 0.0864, 0.9761], ["O", 0.3453, 0.9407, 0.9771], ["O", 0.5999, 0.8945, 0.598], ["Sr", 0.0249, 0.31, 0.6187], ["O", 0.3947, 0.1826, 0.7579], ["O", 0.9957, 0.9252, 0.8555], ["O", 0.4152, 0.1402, 0.4564], ["O", 0.5413, 0.3875, 0.7862], ["O", 0.0492, 0.8152, 0.4831], ["Si", 0.9171, 0.6378, 0.646], ["Si", 0.1558, 0.5589, 0.9142], ["O", 0.1565, 0.4579, 0.6952], ["O", 0.3837, 0.0566, 0.5751], ["Si", 0.646, 0.7524, 0.623], ["O", 0.7341, 0.3814, 0.5514], ["O", 0.4454, 0.6482, 0.9772], ["Sr", 0.6734, 0.7249, 0.7334], ["O", 0.7443, 0.4453, 0.8833], ["O", 0.2727, 0.4015, 0.7904], ["O", 0.2811, 0.8309, 0.8387], ["Si", 0.2775, 0.2327, 0.7942], ["O", 0.9505, 0.15, 0.9763], ["Si", 0.5816, 0.9005, 0.9023], ["O", 0.1367, 0.1726, 0.7723], ["O", 0.2415, 0.6388, 0.5625], ["O", 0.6376, 0.1273, 0.5537], ["Si", 0.0373, 0.5211, 0.7302]]}, "definitions": "The barrier for holes is the channel's valence edge less the insulator's, and that for electrons is the insulator's conduction edge less the channel's. By our own rule, the glass's valence edge passes over one filled level for every 20 anions, which in oxides usually puts it 0.2 to 0.7 eV under the highest, and with nitrogen can put it further. Its conduction edge passes over up to as many empty levels that are spread over fewer than ten atoms.", "run_times": ["r²SCAN and HSE06 on the channel's crystal in our DFT code (8 atoms): 9 s on 16 vCPUs (AMD EPYC).", "melt, quench and vibrations of the glass with PET-MAD, 6 runs (112 atoms): 2,653 to 2,902 s each on 4 vCPUs (AMD EPYC).", "r²SCAN relaxation of the glass in our DFT code, 6 runs (112 atoms): 242 to 534 s each on 16 vCPUs (AMD EPYC, Intel Xeon).", "levels of the glass in our DFT code, once with HSE06 and twice with dielectric-dependent PBE0, 6 runs (112 atoms): 227 to 497 s each on 16 vCPUs (AMD EPYC, Intel Xeon).", "melt and quench of the insulator on the channel with PET-MAD, 10 runs (234 atoms): 713 to 1,819 s each on 16 vCPUs (AMD EPYC, Intel Xeon).", "r²SCAN relaxation of the stack in our DFT code, 10 runs (234 atoms): 74 to 204 s each on 16 vCPUs (AMD EPYC, Intel Xeon)."]}